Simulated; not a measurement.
{"fragment": "CH2", "formula": "CH2", "covered_by": "CH3*, 8 in the cell, or 7.4 a nm²", "face": "RuAl(100)", "about": "Part of a network of reactions for the thermal atomic layer deposition of RuAl on itself. The slab was cut from the crystal at rev-vdW-DF2's lattice (a = 2.993 Å), and is 8.8 Å thick, with its lowest 57% of atoms held and Al outermost. In rev-vdW-DF2 it had the lowest surface energy of 8 endings of 5 low-index faces that aren't polar, each in its smallest cell, at chemical potentials midway between those of the film's equilibria with its two neighbouring solids. In rev-vdW-DF2's tests of this slab with Cl, CO and an adatom, a finer k-mesh than the energies' moved an energy of adsorption by up to 0.02 eV (0.9%), a wider cell (where the site was the same) by 0.02 eV (0.9%), and more held layers by 0.02 eV (1.2%), where the percentages are of those energies' mean size.", "method": "Plane-wave PAW DFT in our DFT code. rev-vdW-DF2 made the structures and vibrations, from starts that learned potentials proposed, and r²SCAN+rVV10, optB88-vdW and RPBE are single points on those structures. optB88-vdW is close kin to rev-vdW-DF2, so their agreement shows little. RPBE has no dispersion, so it binds large fragments too weakly, to the slab and to each other. A star marks what is adsorbed. Energies are electronic, with no zero-point energy unless they say so. PET-MAD ran with D3 dispersion. The slab is Al48Ru36, with its lowest 48 atoms held, in a cell of 1.07 nm² by 25 Å, with a dipole correction. Its k-mesh is 2×2 shifted for structures and 3×3 for energies, which are extrapolated from a Gaussian smearing of 0.2 eV. Each energy had a search for lower electronic states. rev-vdW-DF2's also tested for a magnet, and the other methods have spin only where it found one. In a bond or a structure the slab's atoms are marked (s) and the layer's (l), and z is from the slab's highest atom under the layer alone. Atoms count as bonded within 1.22 times the sum of their covalent radii plus 0.1 Å, and hollows of different stacking aren't told apart. Wavenumbers are with the slab held still, so by the reduced mass the stretch of a bond to one of its atoms is too low, by up to about half where that atom is much the lighter. The layer is held still too, so the stretch of a heavy atom's bond to one of its light atoms can be several times too low. The layer's copies are spectators, and whatever the equation names is added to them. Every structure has that same count, which stay whole on the slab but are arranged anew, and its energy is taken against the layer alone, as its own search arranged it, which needn't be the lowest way. What is added can squeeze the spectators into the rest of a small cell, which can cost more than on a wide face at this coverage. Only a metal atom that is added, bare or in a complex, may bond to spectators, and not if one of its ligands is their like. Any other bond to one counts as another species, and so as another step. Whether such a layer would form, or last at a process's temperature, isn't tested here.", "the_layer_alone_in_rev-vdW-DF2": {"copies_by_their_bonds": {"C to 1 Al": 8}}, "known_errors": ["Against 9 binding energies of H, O and small molecules on Ru, Rh and Ir, derived from measurements, the mean absolute error was 0.33 eV (29% of the mean size) in rev-vdW-DF2, 0.49 (43%) in r²SCAN+rVV10, 0.33 (29%) in optB88-vdW and 0.29 (25%) in RPBE. In rev-vdW-DF2, all of them were too strong. RPBE's error is mostly that of NH₃ and two alkanes, which it binds too weakly or not at all. In rev-vdW-DF2, 7 differences between them of over 0.2 eV (0.61 on average) were 25% off, and 100% had the right sign. So rev-vdW-DF2 missed our pass mark (0.2 eV and 25%, with differences under 50% off and 85% right in sign). Trends between faces are barely tested. No measured case had a halogen, a precursor or a large ligand, or was on Mo or a compound.", "That check is of clean faces. Among spectators only two values were checked, water's binding among O on Ru and CO's barrier to burning among O on Rh (with 0.44 of a layer, against the measured 0.5), and the mean absolute error was 0.18 eV (20% of the mean size) in rev-vdW-DF2, 0.33 (37%) in r²SCAN+rVV10, 0.18 (21%) in optB88-vdW and 0.27 (30%) in RPBE. These are too few for a pass.", "A lower arrangement may exist. A fragment that is no step's reactant has seldom had such a start.", "Of 161 random states and tops on covered faces, a search twice as long from another seed found one lower by over 0.1 eV for 29 (18%), by 1.12 eV at most, and only a higher one for 25. It found one for 1 of the 2 that had none.", "In 14 random cases with no spin in the narrower cells, VASP's r²SCAN+rVV10 gave the saddles' heights over their two ends within 0.008 eV of this program's on average (1.0% of their mean size), and 0.04 eV at worst."], "search": "The learned potential PET-MAD relaxed 68 starts, and then 32 changes to the lowest. Some were set aside, as a spectator broke up (14 starts); it bonded to a spectator (4 starts). Another learned potential relaxed the lowest again. DFT relaxed 5 of the proposed structures.", "reaction": "CH4(g) → CH2* + H2(g)", "its_energy_eV": {"covered": {"rev-vdW-DF2": 1.76, "r²SCAN+rVV10": 1.78, "optB88-vdW": 1.76, "RPBE": 2.51, "range": "0.75 eV, 38% of their mean size (0.02 eV without RPBE)", "signs": "agree"}, "clean": {"rev-vdW-DF2": 1.08, "r²SCAN+rVV10": 1.34, "optB88-vdW": 0.98, "RPBE": 1.33}}, "rise_from_the_clean_face_eV": {"rev-vdW-DF2": 0.68, "r²SCAN+rVV10": 0.44, "optB88-vdW": 0.78, "RPBE": 1.17, "range": "0.73 eV, 95% of their mean size (0.34 eV without RPBE)", "signs": "agree"}, "in_rev-vdW-DF2": {"bonded": "C to 2 Al and 1 Ru", "bonded_on_the_clean_face": "C to 2 Al", "bonds_to_the_slab_Å": {"C1–Al(s)": [2.0, 2.01], "C1–Ru(s)": [2.45]}, "own_bonds_Å": {"C1–H2": 1.11, "C1–H3": 1.09}, "bader_charge_e": -1.22, "bader_charges_e": {"C1": -1.32, "H2": 0.04, "H3": 0.06}, "work_function_eV": {"the_layer_alone": 5.18, "with_it": 5.15}, "wavenumbers_cm-1": "222 369 445 555 599 768 1295 2871 3094", "to_the_nearest_spectators_Å": ["H3–H(l) 2.11", "H3–C(l) 2.45", "H2–H(l) 2.48"], "structure_Å": "C1 0.00 0.00 0.79; H2 0.84 -0.60 1.21; H3 -0.61 0.39 1.61; Ru(s) -0.82 0.54 -1.45; Al(s) 1.30 1.10 -0.26; Al(s) -0.48 -1.63 -0.28; H(l) -2.36 -0.42 2.47; C(l) -1.08 2.77 1.98; H(l) 2.97 -0.12 2.38"}, "run_times": ["a search for a fragment's layers with the learned potential PET-MAD (140 atoms): 3,608 s on 16 vCPUs (AMD EPYC).", "anneals by molecular dynamics, and relaxations with a learned potential, and not DFT (116 atoms): 127 s on one shared H100.", "relaxations with a learned potential, and not DFT, 2 runs (116 to 119 atoms): 1 to 2 s each on one shared H100.", "rev-vdW-DF2 relaxation of a slab in our DFT code, 10 runs (116 to 119 atoms): 55 to 281 s each on 16 vCPUs (AMD EPYC, Intel Xeon).", "rev-vdW-DF2 single point on a slab in our DFT code, with a search for lower electronic states, 3 runs (116 to 119 atoms): 18 to 454 s each on 16 vCPUs (AMD EPYC, Intel Xeon).", "a search for a fragment's poses with the learned potential PET-MAD (87 atoms): 69 s on 16 vCPUs (AMD EPYC).", "a search for a fragment's poses among spectators with the learned potential PET-MAD (119 atoms): 534 s on 16 vCPUs (Intel Xeon).", "r²SCAN+rVV10 single point on a slab in our DFT code, with a search for lower electronic states, 2 runs (116 to 119 atoms): 138 to 371 s each on 16 vCPUs (AMD EPYC, Intel Xeon).", "optB88-vdW single point on a slab in our DFT code, with a search for lower electronic states, 2 runs (116 to 119 atoms): 53 to 189 s each on 16 vCPUs (AMD EPYC, Intel Xeon).", "RPBE single point on a slab in our DFT code, with a search for lower electronic states, 2 runs (116 to 119 atoms): 32 to 50 s each on 16 vCPUs (AMD EPYC).", "rev-vdW-DF2 force constants of an adsorbate by finite differences in our DFT code (119 atoms): 463 s on 16 vCPUs (Intel Xeon)."]}